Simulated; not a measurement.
{"formula": "Cu3Mn4ThO12", "space_group": "Im-3", "property": "magnetic ground state among collinear orders", "method": {"name": "r²SCAN+U (U = 1.7 eV on Mn)", "program": "dft", "known_error": "On oxides and halides with a U in our tests, it told rightly whether a magnet has a net moment or is an antiferromagnet in 158 of 184, missed measured ordered moments by 0.3 μB on average, and gave an order to 10 of 11 that really have none. Its competing phases and elements may have used one too. Put on one zero, their energies agreed within 0.13 meV per atom in nine of ten, but about one magnetic run in fifty ended in another state."}, "notes": ["The moments are spins alone, and a site's is that within a sphere whose radius is about 0.4 of its atom's shortest bond.", "The values with spin–orbit coupling rest on a further run, with no atom moved and the spins started along c. All the others leave it out.", "The polarisation is averaged over about 0.1 eV.", "r²SCAN binds monovalent Cu in oxides too weakly against divalent Cu and the metal, by about 0.1 eV for each Cu atom in our test against measurement. So it makes Cu₂O unstable against CuO and Cu, though the real one is stable."], "caution": "Some of these results are doubtful; see the notes after them.", "values": {"magnetic_order": "ferrimagnetic", "kind_of_order_is_decided_in_this_method": true, "net_moment_μB_per_formula_unit": 11.0, "magnetisation_T": 0.64, "site_moments_μB": {"Cu": -0.63, "Mn": 3.12, "O": -0.11}, "spin_polarisation_at_fermi_level_percent": 100, "whole_band_gap_of_the_insulating_spin_eV": 2.17, "with_spin_orbit": {"sizes_of_spin_moments_μB": {"Cu": 0.63, "Mn": 3.12}, "net_spin_moment_μB_per_formula_unit": 11.0}, "without_it_on_the_same_k_points": {"sizes_of_spin_moments_μB": {"Cu": 0.64, "Mn": 3.12}, "net_spin_moment_μB_per_formula_unit": 11.0}, "list_of_orders": [{"order": "the ground state's order (spins opposed in all of the Cu–Mn pairs at 3.20 Å and none of the Mn–Mn pairs at 3.69 Å)", "energy_meV_per_magnetic_atom": -52}, {"order": "spins opposed in 2/3 of the Cu–Mn pairs at 3.20 Å and none of the Mn–Mn pairs at 3.69 Å", "energy_meV_per_magnetic_atom": -36}, {"order": "spins opposed in 1/3 of the Cu–Mn pairs at 3.20 Å and none of the Mn–Mn pairs at 3.69 Å", "energy_meV_per_magnetic_atom": -19.8}, {"order": "parallel spins", "energy_meV_per_magnetic_atom": 0}, {"order": "spins opposed in half of the Cu–Mn pairs at 3.20 Å and all of the Mn–Mn pairs at 3.69 Å", "energy_meV_per_magnetic_atom": 130}]}, "measured": ["Measured: saturation moment per atom 0.645 μB (distorted perovskite, NaMn7O12 type, 4.2 K, magnetisation isotherms).", "Measured: saturation moment per atom 0.47 μB (perovskite-like, powder, neutron diffraction).", "Measured: saturation moment per atom 0.45 μB."], "structure": {"cell": {"a": 7.362}, "sites": [["Cu", "6b", 0, 0.5, 0.5], ["Mn", "8c", 0.25, 0.25, 0.25], ["Th", "2a", 0, 0, 0], ["O", "24g", 0, 0.1765, 0.2986]], "relaxed_in": "r²SCAN+U (U = 1.7 eV on Mn)", "starting_structure": "a measured one from the Crystallography Open Database"}, "ground_state": {"method": "r²SCAN+U", "program": "dft", "energy_above_hull_meV_per_atom": 6}, "notes_on_the_results": {"notes": ["By their coarse meshes of k-points, the list's energies can be several meV off.", "Spins are opposed in all of the Cu–Mn pairs at 3.19 Å and in none of the Cu–Cu pairs at 3.68 Å. The pairs that O bridges at over 140° are Mn–O–Mn at 3.68 Å (141°), all parallel.", "This is the lowest state found from 14 collinear starts. The list's distances and energies, per Cu or Mn atom, are from rougher runs with fewer k-points, on the structure relaxed from parallel spins. With the two compared states relaxed and with the full k-points, this state lies 56 meV per Cu or Mn atom below parallel spins. The list leaves out further states, from +15.2 up.", "The Mn ions lie on a symmetry axis and, by a rough count from the net moment, may have their d level partly filled, and no run started from a Jahn–Teller distortion that alternates from ion to ion. So r²SCAN+U could have missed a gap that needs such a distortion, or an order of the orbitals or charges.", "The electrons with a U may settle in several states, and this is the lowest that a search found in this cell.", "It is a half-metal, with its gap in the minority spin.", "The crystal comes out as a metal with its U, which suits insulators: a U favours moments, and an order of charges or orbitals that would open a gap can be missed."]}}